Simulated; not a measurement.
{"formula": "SrTe", "space_group": "Fm-3m", "property": "relaxed structure and ground state", "method": {"name": "PBE0", "program": "dft", "in_general": "The crystal is relaxed with density functional theory in a plane-wave PAW code, using PBE0, a hybrid functional with a quarter of exact exchange, with spin. DFT starts from a learned potential's guess (PET-MAD or PET-OMat) where that lies near the starting structure, and from the starting structure too where the guess goes far. A few collinear magnetic orders are tried wherever a moment survives, and the relaxation keeps the starting symmetry unless such an order lowers it. All this is at 0 K, for perfectly ordered crystals, without zero-point energy, spin–orbit coupling, a Hubbard U or long-range dispersion forces. Here r²SCAN relaxes each crystal first and searches its magnetic orders. PBE0 then relaxes it again on a coarser k-mesh, and its energy is corrected to the usual mesh by the change that r²SCAN shows between the two. In HSE06, where we tested it, that leaves an error of about 2 meV per atom in an insulator, and up to 20 in a metal. Where both functionals give a crystal no moments and a gap of over 0.15 eV, and r²SCAN shows that the coarser mesh displaces its structure, that is corrected in the same way.", "caveats": ["Spin–orbit coupling, which is left out, may narrow this gap. In our tests on 257 tellurides, pooled over methods from PBE and r²SCAN to hybrids and G₀W₀, it took 0.2 eV off the gap in the median, and up to 0.6."]}, "structure": {"cell": {"a": 6.698}, "sites": [["Sr", "4a", 0, 0, 0], ["Te", "4b", 0.5, 0.5, 0.5]], "relaxed_in": "PBE0", "starting_structure": "a calculated one from the Materials Project", "before_relaxation": {"space_group": "Fm-3m", "cell": {"a": 6.712}, "sites": [["Sr", "4a", 0, 0, 0], ["Te", "4b", 0.5, 0.5, 0.5]]}}, "values": {"volume_Å3_per_atom": 37.55, "density_g_per_cm3": 4.76, "formation_energy_eV_per_atom": -1.988, "band_gap_eV": 3.13, "least_direct_gap_eV": 3.96, "magnetic_order": "none"}, "notes_on_the_results": {"notes": ["Relaxed SrTe: space group Fm-3m, 2 atoms in the primitive cell, 37.55 Å³ per atom, 4.76 g/cm³", "Neighbours: Sr has 6 Te at 3.35 Å [SrTe₆ octahedron]. Te has 6 Sr at 3.35 Å.", "Formation energy: −1.988 eV per atom, from fcc Sr (space group Fm-3m) and trigonal Te (space group P3_121).", "Magnetism: no moments.", "r²SCAN had relaxed the crystal to 37.70 Å³ per atom.", "Band gap (PBE0): 3.13 eV, indirect, from Γ to X. The least direct gap is 3.96 eV, at X. Spin–orbit coupling, which is left out, may narrow this gap. In our tests on 257 tellurides, pooled over methods from PBE and r²SCAN to hybrids and G₀W₀, it took 0.2 eV off the gap in the median, and up to 0.6. On this structure r²SCAN's gap is 2.16 eV, and its least direct gap is 2.90 eV."]}, "run_times": {"this_calculation": ["r²SCAN single point, 3 runs (2 atoms): from 2 s (8×8×8 k-mesh) to 3 s (5×5×5 k-mesh, spin-polarised) on 4 vCPUs, summing to 7 s.", "r²SCAN relaxation, 2 runs (2 atoms): 4 s (5×5×5 k-mesh, 4 steps) and 5 s (8×8×8 k-mesh, 3 steps) on 4 vCPUs.", "PBE0 relaxation (2 atoms, 4×4×4 k-mesh, 3 steps): 14 s on 16 vCPUs (AMD EPYC).", "r²SCAN single point with band energies, 3 runs (2 atoms, 5×5×5 k-mesh): from 2 s (bands at 47 k-points) to 2 s (bands at 6 k-points) on 4 vCPUs, summing to 6 s.", "PBE0 single point with band energies (2 atoms, 5×5×5 k-mesh, bands at 1 k-point): 4 s on 16 vCPUs (AMD EPYC).", "Together these used 6.3 vCPU-minutes."]}}